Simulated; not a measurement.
{"formula": "MgNb4O10", "space_group": "P1", "property": "Raman spectrum", "method": {"name": "harmonic modes at Γ, from force constants, Born charges and Raman tensors by perturbation theory in r²SCAN, with Placzek's formula for a powder's areas at 532 nm and 300 K, off resonance", "program": "The DFT code, with our own scripts for the modes, their symmetries and their areas", "known_error": "In our tests on 40 insulators, half of 110 measured Raman lines were met within 1.4%, and nine in ten within 7%."}, "notes": ["Strongest means of largest area. Widths aren't calculated, and a narrow line may stand taller.", "Only a few kinds of bond are examined in naming a mode's motion, so it may also stretch others.", "Stability away from Γ wasn't calculated."], "caution": "Some of these results are doubtful; see the notes after them.", "values": {"lines_allowed_by_symmetry": 42, "strongest_line_cm-1": null, "strongest_line_percent_of_area": null, "strongest_line_efficiency_1e-9_per_cm_per_sr": null, "total_efficiency_1e-9_per_cm_per_sr": null, "lines": [{"frequency_cm-1": 134, "symmetry": "A", "area_percent_of_strongest": null, "kinetic_energy_and_motion": "Nb 83%"}, {"frequency_cm-1": 145, "symmetry": "A", "area_percent_of_strongest": null, "kinetic_energy_and_motion": "Nb 64%, O 26%"}, {"frequency_cm-1": 153, "symmetry": "A", "area_percent_of_strongest": null, "kinetic_energy_and_motion": "Nb 75%, O 22%"}, {"frequency_cm-1": 182, "symmetry": "A", "area_percent_of_strongest": null, "kinetic_energy_and_motion": "Nb 52%, O 40%"}, {"frequency_cm-1": 191, "symmetry": "A", "area_percent_of_strongest": null, "kinetic_energy_and_motion": "O 64%, Nb 33%"}, {"frequency_cm-1": 199, "symmetry": "A", "area_percent_of_strongest": null, "kinetic_energy_and_motion": "Nb 66%, O 27%"}, {"frequency_cm-1": 215, "symmetry": "A", "area_percent_of_strongest": null, "kinetic_energy_and_motion": "Nb 65%, O 26%"}, {"frequency_cm-1": 222, "symmetry": "A", "area_percent_of_strongest": null, "kinetic_energy_and_motion": "O 53%, Nb 47%"}, {"frequency_cm-1": 235, "symmetry": "A", "area_percent_of_strongest": null, "kinetic_energy_and_motion": "O 68%, Nb 21%"}, {"frequency_cm-1": 247, "symmetry": "A", "area_percent_of_strongest": null, "kinetic_energy_and_motion": "O 67%, Nb 19%"}, {"frequency_cm-1": 254, "symmetry": "A", "area_percent_of_strongest": null, "kinetic_energy_and_motion": "O 65%, Nb 32%"}, {"frequency_cm-1": 262, "symmetry": "A", "area_percent_of_strongest": null, "kinetic_energy_and_motion": "O 57%, Nb 34%"}, {"frequency_cm-1": 271, "symmetry": "A", "area_percent_of_strongest": null, "kinetic_energy_and_motion": "O 79%, Nb 18%"}, {"frequency_cm-1": 273, "symmetry": "A", "area_percent_of_strongest": null, "kinetic_energy_and_motion": "O 78%, Nb 20%"}, {"frequency_cm-1": 293, "symmetry": "A", "area_percent_of_strongest": null, "kinetic_energy_and_motion": "O 85%"}, {"frequency_cm-1": 295, "symmetry": "A", "area_percent_of_strongest": null, "kinetic_energy_and_motion": "O 51%, Nb 38%"}, {"frequency_cm-1": 312, "symmetry": "A", "area_percent_of_strongest": null, "kinetic_energy_and_motion": "O 75%, Nb 18%"}, {"frequency_cm-1": 321, "symmetry": "A", "area_percent_of_strongest": null, "kinetic_energy_and_motion": "O 66%, Nb 21%"}, {"frequency_cm-1": 347, "symmetry": "A", "area_percent_of_strongest": null, "kinetic_energy_and_motion": "O 41%, Nb 41%, Mg 18%"}, {"frequency_cm-1": 352, "symmetry": "A", "area_percent_of_strongest": null, "kinetic_energy_and_motion": "O 58%, Nb 40%"}, {"frequency_cm-1": 359, "symmetry": "A", "area_percent_of_strongest": null, "kinetic_energy_and_motion": "O 77%, Nb 17%"}, {"frequency_cm-1": 363, "symmetry": "A", "area_percent_of_strongest": null, "kinetic_energy_and_motion": "O 56%, Nb 28%, Mg 16%"}, {"frequency_cm-1": 385, "symmetry": "A", "area_percent_of_strongest": null, "kinetic_energy_and_motion": "O 83%"}, {"frequency_cm-1": 393, "symmetry": "A", "area_percent_of_strongest": null, "kinetic_energy_and_motion": "O 65%, Nb 20%, Mg 15%"}, {"frequency_cm-1": 415, "symmetry": "A", "area_percent_of_strongest": null, "kinetic_energy_and_motion": "O 69%, Nb 15%, Mg 15%"}, {"frequency_cm-1": 429, "symmetry": "A", "area_percent_of_strongest": null, "kinetic_energy_and_motion": "O 74%, Nb 19%"}, {"frequency_cm-1": 439, "symmetry": "A", "area_percent_of_strongest": null, "kinetic_energy_and_motion": "O 92%"}, {"frequency_cm-1": 442, "symmetry": "A", "area_percent_of_strongest": null, "kinetic_energy_and_motion": "O 93%; stretches Nb–O"}, {"frequency_cm-1": 453, "symmetry": "A", "area_percent_of_strongest": null, "kinetic_energy_and_motion": "O 88%"}, {"frequency_cm-1": 462, "symmetry": "A", "area_percent_of_strongest": null, "kinetic_energy_and_motion": "O 84%"}, {"frequency_cm-1": 467, "symmetry": "A", "area_percent_of_strongest": null, "kinetic_energy_and_motion": "O 57%, Mg 35%"}, {"frequency_cm-1": 499, "symmetry": "A", "area_percent_of_strongest": null, "kinetic_energy_and_motion": "O 92%; stretches Nb–O"}, {"frequency_cm-1": 520, "symmetry": "A", "area_percent_of_strongest": null, "kinetic_energy_and_motion": "O 81%"}, {"frequency_cm-1": 552, "symmetry": "A", "area_percent_of_strongest": null, "kinetic_energy_and_motion": "O 95%; stretches Nb–O"}, {"frequency_cm-1": 586, "symmetry": "A", "area_percent_of_strongest": null, "kinetic_energy_and_motion": "O 95%; stretches Nb–O"}, {"frequency_cm-1": 597, "symmetry": "A", "area_percent_of_strongest": null, "kinetic_energy_and_motion": "O 94%; stretches Nb–O"}, {"frequency_cm-1": 618, "symmetry": "A", "area_percent_of_strongest": null, "kinetic_energy_and_motion": "O 92%; stretches Nb–O"}, {"frequency_cm-1": 640, "symmetry": "A", "area_percent_of_strongest": null, "kinetic_energy_and_motion": "O 90%; stretches Nb–O"}, {"frequency_cm-1": 661, "symmetry": "A", "area_percent_of_strongest": null, "kinetic_energy_and_motion": "O 87%; stretches Nb–O"}, {"frequency_cm-1": 715, "symmetry": "A", "area_percent_of_strongest": null, "kinetic_energy_and_motion": "O 90%; stretches Nb–O"}, {"frequency_cm-1": 800, "symmetry": "A", "area_percent_of_strongest": null, "kinetic_energy_and_motion": "O 98%; stretches Nb–O"}, {"frequency_cm-1": 839, "symmetry": "A", "area_percent_of_strongest": null, "kinetic_energy_and_motion": "O 97%; stretches Nb–O"}], "optical_modes_by_where_symmetry_allows_them": {"Raman and infrared": "42A"}, "mean_electronic_permittivity": 8.6}, "structure": {"cell": {"a": 5.039, "b": 5.611, "c": 6.912, "alpha": 76.69, "beta": 69.39, "gamma": 89.98}, "sites": [["Mg", "1a", 0, 0, 0], ["Nb", "1a", 0.1622, 0.4451, 0.622], ["Nb", "1a", 0.3569, 0.8457, 0.2815], ["Nb", "1a", 0.6344, 0.9206, 0.6842], ["Nb", "1a", 0.8945, 0.3805, 0.2152], ["O", "1a", 0.0092, 0.7988, 0.5482], ["O", "1a", 0.1009, 0.6856, 0.152], ["O", "1a", 0.1836, 0.1492, 0.1722], ["O", "1a", 0.3173, 0.1258, 0.7225], ["O", "1a", 0.4191, 0.6434, 0.7139], ["O", "1a", 0.5061, 0.4953, 0.3418], ["O", "1a", 0.6364, 0.0183, 0.3372], ["O", "1a", 0.6566, 0.893, 0.9549], ["O", "1a", 0.8968, 0.2857, 0.5336], ["O", "1a", 0.8963, 0.3755, 0.9439]], "relaxed_in": "r²SCAN", "starting_structure": "a calculated one from the Materials Project"}, "ground_state": {"method": "r²SCAN", "program": "dft", "energy_above_hull_meV_per_atom": 73, "magnetic_order": "none"}, "notes_on_the_results": {"notes": ["In r²SCAN the least direct gap is only 0.61 eV, under our limit of 0.7 eV, below which a response of third order depends strongly on the gap, and may not be converged. So the lines' areas are unsettled, and nothing that rests on them counts as a value.", "By the unsettled areas, the line of largest area, at 839 cm⁻¹ and of symmetry A, has an efficiency of 47518 × 10⁻⁹ per cm and steradian, and 13% of the area of all the transverse lines. Together, they have 352681 × 10⁻⁹ per cm and steradian.", "The line at 199 cm⁻¹ is 66% as strong as the strongest, so the calculation's error could make them change places.", "In the vibration at 839 cm⁻¹, with the largest move of an atom taken as 0.1 Å, the first-order changes of length include −0.09 to +0.11 Å for Nb–O (1.83 to 2.18 Å long, and changing most at 1.83) and −0.03 to 0.00 Å for Mg–O (1.98 to 2.15 Å long, and changing most at 1.98).", "For the three strongest lines by the unsettled areas, the sites with at least 15% of the kinetic energy are: O5 (30%) in the A line at 839 cm⁻¹; Nb1 (24%) and Nb2 (16%) in the A line at 199 cm⁻¹; Nb4 (27%) in the A line at 145 cm⁻¹. An element's sites are numbered in the structure's order.", "With a least direct gap of only 0.61 eV in r²SCAN, the Raman strengths are rough, and in our test a gap of 1.2 eV gave ZnO the wrong strongest line. They grow fast as a gap narrows, so any error in the gap shows in them, and a laser of 2.33 eV that is near the real gap, or above it, gives other strengths, by resonance.", "Polar modes are given at their transverse frequencies, with only the Raman area that is scattered within about 15 cm⁻¹ of those. Their longitudinal and oblique waves scatter at other frequencies, up to 875 cm⁻¹, and are left out of the lines, the total and the shares.", "The remaining notes are on the crystal's structure and ground state.", "Learned potentials relaxed some other structures of this formula and put them higher, and DFT didn't calculate them, so one may still be lower.", "At its size, the gap in r²SCAN is typically 20 to 40% too narrow, by our tests, and can be under half the real one."]}, "run_times": {"this_property": ["r²SCAN DFPT Γ-point phonons, permittivity and Born charges with their ground state (15 atoms, 240 k-points, further k-points of its own for the field's response): 3.5 min on 16 vCPUs (AMD EPYC).", "r²SCAN DFPT Raman tensors and χ⁽²⁾ with their ground state (15 atoms, 80 k-points, 384-point k-mesh for the density and further k-points of its own for the field's response): 13 min on 16 vCPUs (AMD EPYC).", "Together these used 4.5 vCPU-hours."]}}